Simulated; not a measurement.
{"formula": "Ti2Mn12P7", "space_group": "P-6", "property": "magnetic moments under pressure", "method": {"name": "r²SCAN, from cells of slightly less and more volume with the shape and atoms relaxed, at 0 K", "program": "dft", "known_error": "In our tests of r²SCAN on three strongly magnetic metals, the net moment's fall with pressure was within 12% of the measured one in two of them, but three times too small in YFe₂, and in 29 crystals whose d ln m/d ln V was 1 or more, another meta-GGA found no magnetic order in half, and typically differed by a factor of two in the rest."}, "notes": ["r²SCAN can give V, Cr or Mn moments that are too large, or that the real metal lacks, and may then make it far too soft. In one test, on ten metals in which a third or more of the atoms were of those elements and had at least 1 μB, three bulk moduli were 24 to 43% below the measured ones, and the rest within 18%.", "The remaining notes are on the crystal's structure and ground state.", "r²SCAN can give a metal moments that are too large, or that the real one lacks, and can choose the wrong order.", "r²SCAN's large moments on Mn made several metals' volumes over 5% too large in our tests."], "caution": "The crystal's structure or ground state is in some doubt; see the notes after the results.", "values": {"log_moment_slope_with_log_volume": 1.86, "hydrostatic_bulk_modulus_GPa": 121}, "structure": {"cell": {"a": 9.387, "c": 3.443}, "sites": [["Ti", "1a", 0, 0, 0], ["Ti", "1d", "1/3", "2/3", 0.5], ["Mn", "3j", 0.0997, 0.3837, 0], ["Mn", "3j", 0.3879, 0.2209, 0], ["Mn", "3k", 0.0557, 0.7687, 0.5], ["Mn", "3k", 0.5265, 0.0974, 0.5], ["P", "1e", "2/3", "1/3", 0], ["P", "3j", 0.0928, 0.6219, 0], ["P", "3k", 0.2377, 0.0439, 0.5]], "relaxed_in": "r²SCAN", "starting_structure": "a guess, made by putting other elements into another crystal's structure, and relaxing or resizing it with learned potentials"}, "ground_state": {"method": "r²SCAN", "program": "dft", "energy_above_hull_meV_per_atom": 44, "magnetic_order": "antiferromagnetic"}, "notes_on_the_results": {"notes": ["With 2% less and more volume (steps of 0.02 in ln V), and the shape and atoms relaxed, in the same magnetic order, the pressure changes by +2.57 and −2.26 GPa, which is a bulk modulus of 121 GPa. Each 1% of volume changes a by 0.32% and c by 0.35%.", "The integral of the spin density's size, which is 1.64 μB per atom, changes by −3.74% when squeezed and by +3.72% when stretched, so d ln m/d ln V is 1.86.", "The remaining notes are on the crystal's structure and ground state.", "A non-collinear magnetic order, of which none was calculated, is likely to be lower.", "In its magnetic order, a distortion strains the crystal by up to 0.5% and shifts atoms by up to 0.08 Å, which is averaged out in the structure that is given."]}, "run_times": {"this_property": ["r²SCAN relaxation in a fixed cell, 7 runs (42 atoms, 168 k-points, spin-polarised): from 2.5 min (2 steps) to 7.4 min (5 steps) on 16 vCPUs, summing to 30 min."]}}